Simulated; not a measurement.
{"formula": "Mg2Pb", "space_group": "Fm-3m", "property": "the gap and the moments in a hybrid functional", "method": {"name": "a hybrid functional, starting from the crystal as relaxed in r²SCAN", "program": "dft", "settings": {"hybrid": "B3LYP"}, "run_in": "B3LYP", "as_run": ["The DFT code calculated the crystal as relaxed in r²SCAN, with no atom moved, in B3LYP, which has 20% exact exchange at every range, with parameters fitted to molecules."], "in_general": "Bands and any moments are made self-consistent in the hybrid from the ground state's magnetic order, with atoms held and without spin–orbit coupling. The less a crystal screens, the more exact exchange it needs. In our tests against 125 nonmagnetic solids' measured gaps, HSE06 was mostly nearer where PBE0 gave under 5 eV, which averaged 0.5 too wide. PBE0 was nearer above. Beyond 6.5 eV both fell short. The DFT code gives the levels and the moments, and our own scripts find the band edges among them.", "caveats": ["Spin–orbit coupling, which is left out, may narrow or close this gap. In our tests on 186 insulators with lead, pooled over methods from PBE and r²SCAN to hybrids and G₀W₀, it took 0.3 eV off the gap in the median, and up to 1.4."]}, "notes": ["The DFT code calculated the crystal as relaxed in r²SCAN, with no atom moved, in B3LYP, which has 20% exact exchange at every range, with parameters fitted to molecules."], "values": {"band_gap_by_B3LYP_in_eV": 0.61}, "structure": {"cell": {"a": 6.828}, "sites": [["Mg", "8c", 0.25, 0.25, 0.25], ["Pb", "4a", 0, 0, 0]], "relaxed_in": "r²SCAN", "starting_structure": "a measured one from the Crystallography Open Database"}, "notes_on_the_results": {"notes": ["Band gap (B3LYP): 0.61 eV, indirect, from Γ to X. The least direct gap is 1.05 eV, at Γ. Spin–orbit coupling, which is left out, may narrow or close this gap. In our tests on 186 insulators with lead, pooled over methods from PBE and r²SCAN to hybrids and G₀W₀, it took 0.3 eV off the gap in the median, and up to 1.4. r²SCAN's own gap is 0.26 eV, and its least direct gap is 0.67 eV."]}, "run_times": {"this_calculation": ["B3LYP single point (3 atoms, 6×6×6 k-mesh): 5 s on 16 vCPUs (Intel Xeon).", "B3LYP single point with band energies, 2 runs (3 atoms, 6×6×6 k-mesh, bands at 2 k-points): 23 to 28 s each on 16 vCPUs (Intel Xeon).", "Together these used 15 vCPU-minutes."]}}